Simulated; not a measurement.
{"material": "β-Al₀.₇₅In₀.₅Ga₀.₇₅O₃/β-Al₀.₇₅Ga₁.₂₅O₃ on β-Ga₂O₃(001)", "family": "junctions of β-Ga₂O₃'s alloys", "design": {"substrate": "beta-Ga2O3", "face": "001", "first": "beta-Al0.75In0.5Ga0.75O3", "second": "beta-Al0.75Ga1.25O3"}, "junction": "β-Al₀.₇₅In₀.₅Ga₀.₇₅O₃/β-Al₀.₇₅Ga₁.₂₅O₃ on β-Ga₂O₃(001)", "structure": "β-gallia", "substrate": "β-Ga₂O₃", "face": "(001)", "method": {"program": "dft", "version": "0.2.0 for most permittivities and relaxations of superlattices", "settings": "PAW at 520 eV. Each layer is relaxed in r²SCAN as a strained bulk crystal. Its band edges are those of a dielectric-dependent hybrid, which is PBE0 with its share of exact exchange set once to the inverse of the layer's electronic permittivity in r²SCAN. r²SCAN adds the shifts from a finer k-mesh and from spin–orbit coupling. The potentials at the atoms of an r²SCAN superlattice line up the two layers, whose middles are held while the interfaces relax, and the barriers are the mean of its two interfaces'."}, "check_against_measurements": {"summary": "The barrier for electrons was compared with 10 measured junctions of β-(Al,Ga)₂O₃ on β-Ga₂O₃ (Bhuiyan et al., 2020, 2021 and 2023; Wakabayashi et al., 2018), each a valence offset from photoemission plus measured gaps, with up to 52% Al, which was rounded to eighths. Its mean error was 0.07 eV in a value and 0.12 eV in a change between two junctions, but nine of the ten come from one laboratory and are uncertain by 0.15 to 0.2 eV, and four are on (100), which isn't offered here since its calculated value depends by up to 0.2 eV on where the alloy's cell is cut. The barrier for holes, on which the type of alignment rests, failed its check, and the face's effect, alloys with In or more Al, other substrates and the gaps are unchecked.", "properties": {"barrier for electrons": {"bar": "met", "least_change_taken_as_resolved": "0.2 eV"}}, "failed": {"barrier for holes": "an error in a change of 0.133 eV, against a bar of 0.06 and 0.125 for predicting no change"}}, "warnings": "An alloy is one small ordered cell, the interfaces are undoped, and the atoms don't vibrate. Whether a layer could be grown, or would relax its strain, separate or take another structure, is untested.", "definitions": "The barrier for electrons is the second layer's conduction edge less the first's, and that for holes is the first's valence edge less the second's. Of the four methods, the last is the result, and the only one that the check against measurements speaks of. The substrate only sets the lattice in the plane. Strain is positive under tension, against a lattice that in an alloy is interpolated linearly between calculated ones.", "barriers_from_the_first_layer_into_the_second_eV": {"r²SCAN": {"electrons": 0.48, "holes": 0.118}, "HSE06": {"electrons": 0.521, "holes": 0.135}, "dielectric-dependent hybrid": {"electrons": 0.553, "holes": 0.171}, "that hybrid with spin–orbit coupling": {"electrons": 0.553, "holes": 0.171}}, "calculated_alignment": "straddling (type I)", "layers": [{"material": "β-Al₀.₇₅In₀.₅Ga₀.₇₅O₃", "is_an_ordered_model_of_an_alloy": true, "strains_along_the_cell_vectors_in_the_plane_percent": [-1.57, -1.46], "principal_strains_in_the_plane_percent": [-1.57, -1.46], "strain_along_the_growth_percent": 1.46, "mean_bonds_A": {"In–O": 2.13, "Al–O": 1.963, "Al–O in tetrahedra": 1.796, "Ga–O in tetrahedra": 1.834}, "electronic_permittivity_r2scan": 3.53, "share_of_exact_exchange": 0.283, "orbitals_of_the_edges_r2scan": {"valence": {"O 2s": 0.005, "O 2p": 0.97, "Al 3p": 0.011}, "conduction": {"O 2s": 0.274, "O 2p": 0.11, "In 5s": 0.237, "In 5p": 0.017, "Al 3s": 0.089, "Ga 4s": 0.261, "Ga 4p": 0.006}}, "gap_eV": {"r²SCAN": 2.868, "HSE06": 3.937, "dielectric-dependent hybrid": 4.989, "that hybrid with spin–orbit coupling": 4.99}, "structure_before_relaxing_A": {"symbols": ["O", "O", "O", "O", "O", "O", "O", "O", "O", "O", "O", "O", "In", "Al", "In", "Al", "Al", "Ga", "Ga", "Ga"], "cell": [[12.254, 0.0, 0.0], [0.0, 3.039, 0.0], [-1.319176, 0.0, 5.747378]], "positions": [[1.876801, 0.0, 0.632212], [8.003801, 1.5195, 0.632212], [5.738956, 0.0, 1.477076], [11.865956, 1.5195, 1.477076], [9.557578, 0.0, 2.511604], [3.430578, 1.5195, 2.511604], [1.377246, 0.0, 3.235774], [7.504246, 1.5195, 3.235774], [5.195868, 0.0, 4.270302], [-0.931132, 1.5195, 4.270302], [9.058023, 0.0, 5.115166], [2.931023, 1.5195, 5.115166], [7.673419, 0.0, 1.804677], [1.546419, 1.5195, 1.804677], [3.261405, 0.0, 3.942701], [9.388405, 1.5195, 3.942701], [10.880709, 0.0, 1.178212], [4.753709, 1.5195, 1.178212], [0.054115, 0.0, 4.569165], [6.181115, 1.5195, 4.569165]]}, "structure_after_relaxing_A": {"symbols": ["O", "O", "O", "O", "O", "O", "O", "O", "O", "O", "O", "O", "In", "Al", "In", "Al", "Al", "Ga", "Ga", "Ga"], "cell": [[12.254, 0.0, 0.0], [0.0, 3.039, 0.0], [-1.298709, 0.0, 5.778112]], "positions": [[1.706125, 0.0, 0.634232], [8.162455, 1.5195, 0.583426], [5.629499, 0.0, 1.453882], [11.808489, 1.5195, 1.432512], [9.77017, 0.0, 2.624426], [3.262565, 1.5195, 2.322403], [1.208313, 0.0, 3.103068], [7.707022, 1.5195, 3.462701], [5.336632, 0.0, 4.300898], [-0.90853, 1.5195, 4.318734], [9.261137, 0.0, 5.210167], [2.773596, 1.5195, 5.185341], [7.724543, 0.0, 1.924973], [1.375193, 1.5195, 1.734255], [3.252093, 0.0, 3.846607], [9.548168, 1.5195, 4.074853], [10.920816, 0.0, 1.201477], [4.648084, 1.5195, 1.113076], [0.05838, 0.0, 4.596423], [6.308166, 1.5195, 4.657663]]}}, {"material": "β-Al₀.₇₅Ga₁.₂₅O₃", "is_an_ordered_model_of_an_alloy": true, "strains_along_the_cell_vectors_in_the_plane_percent": [1.39, 1.6], "principal_strains_in_the_plane_percent": [1.39, 1.6], "strain_along_the_growth_percent": -0.91, "mean_bonds_A": {"Al–O": 1.951, "Ga–O": 2.001, "Ga–O in tetrahedra": 1.852}, "electronic_permittivity_r2scan": 3.47, "share_of_exact_exchange": 0.288, "orbitals_of_the_edges_r2scan": {"valence": {"O 2p": 0.985, "Ga 3d": 0.01}, "conduction": {"O 2s": 0.305, "O 2p": 0.051, "Al 3s": 0.136, "Ga 4s": 0.499, "Ga 4p": 0.007}}, "gap_eV": {"r²SCAN": 3.466, "HSE06": 4.593, "dielectric-dependent hybrid": 5.713, "that hybrid with spin–orbit coupling": 5.714}, "structure_before_relaxing_A": {"symbols": ["O", "O", "O", "O", "O", "O", "O", "O", "O", "O", "O", "O", "Al", "Al", "Al", "Ga", "Ga", "Ga", "Ga", "Ga"], "cell": [[12.254, 0.0, 0.0], [0.0, 3.039, 0.0], [-1.366191, 0.0, 5.520521]], "positions": [[1.871629, 0.0, 0.607257], [7.998629, 1.5195, 0.607257], [5.726873, 0.0, 1.418774], [11.853873, 1.5195, 1.418774], [9.537033, 0.0, 2.412468], [3.410033, 1.5195, 2.412468], [1.350777, 0.0, 3.108053], [7.477777, 1.5195, 3.108053], [5.160936, 0.0, 4.101747], [-0.966064, 1.5195, 4.101747], [9.01618, 0.0, 4.913264], [2.88918, 1.5195, 4.913264], [7.658656, 0.0, 1.733444], [1.531656, 1.5195, 1.733444], [3.229153, 0.0, 3.787077], [9.356153, 1.5195, 3.787077], [10.871071, 0.0, 1.131707], [4.744071, 1.5195, 1.131707], [0.016738, 0.0, 4.388814], [6.143738, 1.5195, 4.388814]]}, "structure_after_relaxing_A": {"symbols": ["O", "O", "O", "O", "O", "O", "O", "O", "O", "O", "O", "O", "Al", "Al", "Al", "Ga", "Ga", "Ga", "Ga", "Ga"], "cell": [[12.254, 0.0, 0.0], [0.0, 3.039, 0.0], [-1.423292, 0.0, 5.519195]], "positions": [[1.825313, -0.0, 0.659228], [7.900598, 1.5195, 0.622212], [5.755457, 0.0, 1.426624], [11.926111, 1.5195, 1.457805], [9.458773, -0.0, 2.363012], [3.350921, 1.5195, 2.402538], [1.378149, 0.0, 3.118482], [7.427922, 1.5195, 3.07997], [5.038963, -0.0, 4.065921], [-1.004961, 1.5195, 4.092087], [8.993868, 0.0, 4.934544], [2.890735, 1.5195, 4.872104], [7.610368, -0.0, 1.720552], [1.530767, 1.5195, 1.757327], [3.196679, 0.0, 3.770167], [9.319588, 1.5195, 3.781582], [10.911313, 0.0, 1.178466], [4.745164, 1.5195, 1.137482], [-0.000288, 0.0, 4.392898], [6.051638, 1.5195, 4.358943]]}}], "superlattice": {"thicknesses_A": {"β-Al₀.₇₅Ga₁.₂₅O₃": 13.8, "β-Al₀.₇₅In₀.₅Ga₀.₇₅O₃": 14.4}, "atoms_held": [1, 4, 7, 10, 13, 16, 19, 21, 23, 25, 26, 28, 31, 34, 37, 39, 41, 44, 46, 48, 51, 53, 54, 56, 58, 60, 63, 66, 69, 72, 75, 78, 80, 82, 85, 88, 91, 93, 95, 98], "structure_before_relaxing_A": {"symbols": ["O", "O", "O", "O", "O", "O", "O", "O", "O", "O", "O", "O", "O", "O", "O", "O", "O", "O", "O", "O", "O", "O", "O", "O", "O", "O", "O", "O", "O", "O", "Al", "Al", "Al", "Al", "Al", "Al", "Al", "Al", "Ga", "Ga", "Ga", "Ga", "Ga", "Ga", "Ga", "Ga", "Ga", "Ga", "Ga", "Ga", "O", "O", "O", "O", "O", "O", "O", "O", "O", "O", "O", "O", "O", "O", "O", "O", "O", "O", "O", "O", "O", "O", "O", "O", "O", "O", "O", "O", "O", "O", "In", "In", "Al", "Al", "In", "In", "In", "Al", "Al", "Al", "Al", "Al", "Ga", "Ga", "Ga", "Ga", "Ga", "Ga", "Ga", "Ga"], "cell": [[12.254, 0.0, 0.0], [0.0, 3.039, 0.0], [5.448998, 0.0, 28.243268]], "positions": [[1.825313, 0.0, 0.659228], [12.656021, 0.0, 6.178423], [11.232729, 0.0, 11.697618], [7.900598, 1.5195, 0.622212], [6.477306, 1.5195, 6.141407], [5.054014, 1.5195, 11.660602], [5.755457, 0.0, 1.426624], [4.332165, 0.0, 6.945819], [2.908873, 0.0, 12.465014], [11.926111, 1.5195, 1.457805], [10.502819, 1.5195, 6.977], [9.079527, 1.5195, 12.496195], [9.458773, 0.0, 2.363012], [8.035481, 0.0, 7.882207], [6.612189, 0.0, 13.401402], [3.350921, 1.5195, 2.402538], [1.927629, 1.5195, 7.921733], [12.758337, 1.5195, 13.440928], [1.378149, 0.0, 3.118482], [12.208857, 0.0, 8.637677], [7.427922, 1.5195, 3.07997], [6.00463, 1.5195, 8.599165], [5.038963, 0.0, 4.065921], [3.615671, 0.0, 9.585116], [11.249039, 1.5195, 4.092087], [9.825747, 1.5195, 9.611282], [8.993868, 0.0, 4.934544], [7.570576, 0.0, 10.453739], [2.890735, 1.5195, 4.872104], [13.721443, 1.5195, 10.391299], [7.610368, 0.0, 1.720552], [6.187076, 0.0, 7.239747], [4.763784, 0.0, 12.758942], [1.530767, 1.5195, 1.757327], [12.361475, 1.5195, 7.276522], [10.938183, 1.5195, 12.795717], [3.196679, 0.0, 3.770167], [14.027387, 0.0, 9.289362], [9.319588, 1.5195, 3.781582], [7.896296, 1.5195, 9.300777], [10.911313, 0.0, 1.178466], [9.488021, 0.0, 6.697661], [8.064729, 0.0, 12.216856], [4.745164, 1.5195, 1.137482], [3.321872, 1.5195, 6.656677], [14.15258, 1.5195, 12.175872], [12.253712, 0.0, 4.392898], [10.83042, 0.0, 9.912093], [6.051638, 1.5195, 4.358943], [4.628346, 1.5195, 9.878138], [9.75254, 0.0, 17.321276], [8.453831, 0.0, 23.099388], [3.95487, 1.5195, 17.27047], [14.910161, 1.5195, 23.048582], [13.675914, 0.0, 18.140926], [12.377205, 0.0, 23.919038], [7.600904, 1.5195, 18.119556], [6.302195, 1.5195, 23.897668], [5.562585, 0.0, 19.31147], [16.517876, 0.0, 25.089582], [11.30898, 1.5195, 19.009447], [10.010271, 1.5195, 24.787559], [10.553437, 0.0, 14.012], [9.254728, 0.0, 19.790112], [7.956019, 0.0, 25.568224], [4.798146, 1.5195, 14.371633], [15.753437, 1.5195, 20.149745], [14.454728, 1.5195, 25.927857], [14.681756, 0.0, 15.20983], [13.383047, 0.0, 20.987942], [12.084338, 0.0, 26.766054], [8.436594, 1.5195, 15.227666], [7.137885, 1.5195, 21.005778], [5.839176, 1.5195, 26.78389], [6.352261, 0.0, 16.119099], [5.053552, 0.0, 21.897211], [16.008843, 0.0, 27.675323], [12.11872, 1.5195, 16.094273], [10.820011, 1.5195, 21.872385], [9.521302, 1.5195, 27.650497], [15.770958, 0.0, 18.612017], [14.472249, 0.0, 24.390129], [9.421608, 1.5195, 18.421299], [8.122899, 1.5195, 24.199411], [12.597217, 0.0, 14.755539], [11.298508, 0.0, 20.533651], [9.999799, 0.0, 26.311763], [6.639292, 1.5195, 14.983785], [5.340583, 1.5195, 20.761897], [16.295874, 1.5195, 26.540009], [6.713231, 0.0, 17.888521], [5.414522, 0.0, 23.666633], [12.694499, 1.5195, 17.80012], [11.39579, 1.5195, 23.578232], [9.403504, 0.0, 15.505355], [8.104795, 0.0, 21.283467], [6.806086, 0.0, 27.061579], [3.39929, 1.5195, 15.566595], [14.354581, 1.5195, 21.344707], [13.055872, 1.5195, 27.122819]]}, "structure_after_relaxing_A": {"symbols": ["O", "O", "O", "O", "O", "O", "O", "O", "O", "O", "O", "O", "O", "O", "O", "O", "O", "O", "O", "O", "O", "O", "O", "O", "O", "O", "O", "O", "O", "O", "Al", "Al", "Al", "Al", "Al", "Al", "Al", "Al", "Ga", "Ga", "Ga", "Ga", "Ga", "Ga", "Ga", "Ga", "Ga", "Ga", "Ga", "Ga", "O", "O", "O", "O", "O", "O", "O", "O", "O", "O", "O", "O", "O", "O", "O", "O", "O", "O", "O", "O", "O", "O", "O", "O", "O", "O", "O", "O", "O", "O", "In", "In", "Al", "Al", "In", "In", "In", "Al", "Al", "Al", "Al", "Al", "Ga", "Ga", "Ga", "Ga", "Ga", "Ga", "Ga", "Ga"], "cell": [[12.254, 0.0, 0.0], [0.0, 3.039, 0.0], [5.448998, 0.0, 28.243268]], "positions": [[1.777234, 0.0, 0.615265], [12.656021, 0.0, 6.178423], [11.183375, 0.0, 11.67845], [7.960799, 1.5195, 0.682643], [6.477306, 1.5195, 6.141407], [5.091921, 1.5195, 11.704054], [5.790996, 0.0, 1.402757], [4.332165, 0.0, 6.945819], [2.982663, 0.0, 12.559604], [11.898725, 1.5195, 1.451714], [10.502819, 1.5195, 6.977], [9.022826, 1.5195, 12.451886], [9.480202, 0.0, 2.366733], [8.035481, 0.0, 7.882207], [6.671554, 0.0, 13.52394], [3.335143, 1.5195, 2.407367], [1.927629, 1.5195, 7.921733], [12.76901, 1.5195, 13.287219], [1.368296, 0.0, 3.103757], [12.208857, 0.0, 8.637677], [7.434969, 1.5195, 3.095613], [6.00463, 1.5195, 8.599165], [5.038027, 0.0, 4.043131], [3.615671, 0.0, 9.585116], [11.254557, 1.5195, 4.106715], [9.825747, 1.5195, 9.611282], [8.993868, 0.0, 4.934544], [7.541855, 0.0, 10.451865], [2.890735, 1.5195, 4.872104], [13.759288, 1.5195, 10.394668], [7.638697, 0.0, 1.771056], [6.187076, 0.0, 7.239747], [4.873153, 0.0, 12.842984], [1.506236, 1.5195, 1.715712], [12.361475, 1.5195, 7.276522], [10.850003, 1.5195, 12.754502], [3.176358, 0.0, 3.766388], [14.027387, 0.0, 9.289362], [9.347196, 1.5195, 3.784621], [7.896296, 1.5195, 9.300777], [10.901879, 0.0, 1.112162], [9.488021, 0.0, 6.697661], [8.020038, 0.0, 12.232457], [4.753629, 1.5195, 1.195203], [3.321872, 1.5195, 6.656677], [14.256905, 1.5195, 12.151255], [12.253712, 0.0, 4.392898], [10.818703, 0.0, 9.899721], [6.051638, 1.5195, 4.358943], [4.645669, 1.5195, 9.905246], [9.729101, 0.0, 17.311917], [8.453831, 0.0, 23.099388], [4.008922, 1.5195, 17.273695], [14.910161, 1.5195, 23.048582], [13.675914, 0.0, 18.140926], [12.37475, 0.0, 23.885121], [7.600904, 1.5195, 18.119556], [6.305385, 1.5195, 23.915649], [5.562585, 0.0, 19.31147], [16.512001, 0.0, 25.068004], [11.30898, 1.5195, 19.009447], [10.020222, 1.5195, 24.808802], [10.630995, 0.0, 14.091805], [9.254728, 0.0, 19.790112], [7.973999, 0.0, 25.584951], [4.763004, 1.5195, 14.213618], [15.753437, 1.5195, 20.149745], [14.443454, 1.5195, 25.911874], [14.728759, 0.0, 15.319081], [13.383047, 0.0, 20.987942], [12.128497, 0.0, 26.715746], [8.382798, 1.5195, 15.178427], [7.137885, 1.5195, 21.005778], [5.827856, 1.5195, 26.798978], [6.296531, 0.0, 16.105368], [5.053552, 0.0, 21.897211], [15.956949, 0.0, 27.562981], [12.116656, 1.5195, 16.119493], [10.820011, 1.5195, 21.872385], [9.600103, 1.5195, 27.718641], [15.770958, 0.0, 18.612017], [14.436969, 0.0, 24.381921], [9.421608, 1.5195, 18.421299], [8.141837, 1.5195, 24.20748], [12.684299, 0.0, 14.820496], [11.298508, 0.0, 20.533651], [10.023006, 0.0, 26.360262], [6.553203, 1.5195, 14.961222], [5.340583, 1.5195, 20.761897], [16.295531, 1.5195, 26.444949], [6.69866, 0.0, 17.884139], [5.414522, 0.0, 23.666633], [12.703185, 1.5195, 17.812277], [11.39579, 1.5195, 23.578232], [9.37826, 0.0, 15.501682], [8.104795, 0.0, 21.283467], [6.812873, 0.0, 27.055553], [3.480006, 1.5195, 15.543632], [14.354581, 1.5195, 21.344707], [13.066163, 1.5195, 27.155738]]}}, "run_times": ["r²SCAN relaxation of a strained layer in the DFT code, 2 runs (20 atoms): 44 to 53 s each on 16 vCPUs (AMD EPYC, Intel Xeon).", "r²SCAN bands and permittivity of a strained layer in the DFT code, 2 runs (20 atoms): 68 to 69 s each on 16 vCPUs (AMD EPYC).", "r²SCAN, HSE06, dielectric-dependent hybrid and spin–orbit levels of a strained layer in the DFT code, 2 runs (20 atoms): 65 to 104 s each on 16 vCPUs (AMD EPYC, Intel Xeon).", "r²SCAN relaxation of the superlattice (100 atoms): 100 s on 16 vCPUs (AMD EPYC)."]}